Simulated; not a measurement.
{"formula": "Cu2MgSnS4", "space_group": "I-42m", "property": "point defect", "of": {"defect": "Sb on Sn's site"}, "method": {"name": "HSE06 supercell at one k-point, with the atoms held where r²SCAN left them after a search in PBEsol, and corrected for its size", "program": "VASP 6.6.1, with our DFT code for the band gap and the permittivities, and pydefect 0.10.1 for the correction"}, "notes": ["Charges from +1 to −1 were calculated, in a supercell of 48 atoms whose images lie 10.3 Å apart. There, at one mean-value k-point, away from Γ, VASP relaxed ten defect structures with PBEsol, and then, with r²SCAN, the best at each charge that the defect held. A relaxation stops, often at its first step in the second functional, once it is predicted to gain under 4 meV more in the first or 8 meV in the second, and that gain is counted. One that runs out of steps may have up to 50 meV left. The size correction (after Kumagai and Oba) uses a static permittivity of 9.9 to 10.2 by axis.", "Only the nearest neighbours are listed, so longer bonds may be left out.", "The remaining notes are on the crystal's structure and ground state.", "r²SCAN puts Cu's and Ag's filled d levels too high, so such a compound's gap is typically 0.6 to 1.1 eV too narrow, and can close."], "caution": "Some of these results are doubtful; see the notes after them.", "structure": {"cell": {"a": 5.523, "c": 10.813}, "sites": [["Cu", "4d", 0, 0.5, 0.25], ["Mg", "2a", 0, 0, 0], ["Sn", "2b", 0, 0, 0.5], ["S", "8i", 0.2484, 0.2484, 0.3641]], "relaxed_in": "r²SCAN", "starting_structure": "a calculated one, made by putting other elements into a structure from the Materials Project or the Crystallography Open Database and relaxing it with the learned potential PET-OMat"}, "values": {"host_band_gap_eV": 1.48, "stable_charges": [1, 0, -1], "transition_levels": [{"charges": "+1/0", "above_valence_band_eV": 0.76, "below_conduction_band_eV": 0.71}, {"charges": "0/-1", "above_valence_band_eV": 1.36, "below_conduction_band_eV": 0.12}]}, "ground_state": {"method": "r²SCAN", "program": "our DFT code", "energy_above_hull_meV_per_atom": 19, "magnetic_order": "none"}, "notes_on_the_results": {"notes": ["VASP then ran HSE06 on three of the defect's structures and on the perfect cell, with the atoms held. Those are the states that were stable in r²SCAN or might become so, and the hybrid hasn't tested any other charge. The valence-band top is the perfect cell's highest level, moved by r²SCAN's step from its k-point to the true top, and the gap of 1.5 eV is HSE06's by our DFT code. These values leave out spin–orbit coupling, which narrows the ground state's gap by 0.03 eV.", "As the Fermi level rises through the gap, the defect's charge goes from +1 to 0, then −1. (+1/0) lies 0.76 eV above the valence-band top and 0.71 eV below the conduction-band bottom. (0/−1) lies 1.36 eV above the valence-band top and 0.12 eV below the conduction-band bottom.", "Counting from the valence-band top, the study from r²SCAN's energies, in the same gap, has (+1/0) at 0.79 eV; (0/−1) at 1.31 eV.", "At a charge of +1, it has 4 S at 2.44 Å, where Sn had 4 S at 2.43 Å. At a charge of 0, with one unpaired electron and 78% of the atoms' spin on four S and one Sb, it has 4 S at 2.53 Å, where Sn had 4 S at 2.43 Å. At a charge of −1, it has 4 S at 2.63 to 2.67 Å, where Sn had 4 S at 2.43 Å.", "Not every starting structure settled in the search for a distortion that traps an electron at a charge of +1, so a lower state at a charge of 0 may have been missed."], "on_the_method": {"known_error": "Twenty donors' levels were 0.13 eV from measured ones on average, but the eight deeper than 0.1 eV were 0.3 off and the worst 1.2."}}, "run_times": {"this_property": ["Our DFT code, HSE06 single point with band energies (8 atoms, 5×5×5 k-mesh, bands at 1 k-point): 47 s on 16 vCPUs (AMD EPYC).", "Our DFT code, r²SCAN single point with band energies (8 atoms, 147 k-points, bands at 4 k-points): 9 s on 4 vCPUs (AMD EPYC).", "Our DFT code, r²SCAN DFPT Γ-point phonons, permittivity and Born charges with their ground state (8 atoms, 245 k-points, 980-point k-mesh for the density and further k-points of its own for the field's response): 80 s on 16 vCPUs (AMD EPYC).", "pydefect, finite-size charge corrections, 14 runs: 1 to 3 s each on 4 vCPUs, summing to 28 s.", "Its runs, timed or not, include those on the perfect crystal, and the semilocal search for the defect's structures."]}}